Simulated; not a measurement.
{"formula": "RbTlSe2", "space_group": "I4/mcm", "property": "refractive index and optical absorption", "method": {"name": "r²SCAN+rVV10 by independent particles, moved to HSE06's gap, without excitons, local fields, phonons or spin–orbit coupling", "program": "dft", "known_error": "In our tests on 54 crystals with direct gaps over 1.2 eV, it missed the refractive index measured below the gap by 3% on average, while Abbe numbers were about a quarter too high, and absorption near the edge was often only half the measured."}, "notes": ["If p, d or f levels of Tl form a band edge, spin–orbit coupling mixes them, which can shrink the spread between polarisations.", "The onsets share the error of HSE06's gap. In our tests on 150 semiconductors to which it gave 1 to 4 eV, HSE06 missed the measured gap by 0.3 eV on average, and was up to about 1 eV too narrow in ionic ones.", "The remaining notes are on the crystal's structure and ground state.", "The gap in r²SCAN+rVV10 is typically 20 to 30% too narrow, by our tests.", "With spin–orbit coupling a gap in r²SCAN+rVV10 is usually too narrow, so it needn't be nearer the real one than the gap without."], "caution": "Some of these results are doubtful; see the notes after them.", "structure": {"cell": {"a": 8.256, "c": 7.157}, "sites": [["Rb", "4a", 0, 0, 0.25], ["Tl", "4b", 0, 0.5, 0.25], ["Se", "8h", 0.1725, 0.6725, 0]], "relaxed_in": "r²SCAN+rVV10", "starting_structure": "a calculated one, made by putting other elements into a structure from the Materials Project or the Crystallography Open Database and relaxing it with the learned potential PET-OMat"}, "values": {"refractive_index_at_long_wavelengths": 2.6, "electronic_permittivity": 6.75, "refractive_index_at_589_nm": 3.1, "refractive_index_at_589_nm_by_polarisation": {"across c": 3.01, "along c": 3.28}, "birefringence_at_long_wavelengths": 0.308, "birefringence_at_589_nm": 0.263, "abbe_number": null, "onset_of_direct_absorption_at_1_per_μm_eV": 2.02, "onset_above_band_gap_eV": 0.11, "onset_of_direct_absorption_at_10_per_μm_eV": 2.5, "direct_absorption_at_589_nm_per_μm": 2.0, "efficiency_of_an_ideal_solar_cell_0.5_μm_thick_by_direct_absorption_percent": 20.4}, "ground_state": {"method": "r²SCAN+rVV10", "program": "dft", "energy_above_hull_meV_per_atom": 0, "magnetic_order": "none"}, "notes_on_the_results": {"notes": ["Every transition is moved up by 0.48 eV, which makes the least direct gap 1.99 eV, as in HSE06. The band gap in HSE06 is 1.91 eV, and without phonons nothing is absorbed between the two.", "The transition across r²SCAN+rVV10's least direct gap, at Γ, is allowed: its Kane energy 2|p|²/m is 2.92 eV, as a mean over polarisations (4.4 across c and 0.00 along c). That is summed over the 2 transitions within about 0.03 eV of the lowest.", "Some polarisation reaches 1 per μm at 2.00 eV, and at 2.43 eV all of them do, a spread of 0.43 eV. By axis, it is first reached at 2.00 eV across c and 2.43 eV along c.", "Up to 9 eV, the mean ε₂, smoothed by 0.1 eV, has peaks of 11 at 3.3 eV and 8.1 at 6.7 eV.", "Light of 589 nm lies above the direct gap, so the index there is the real part of a complex one, which we haven't tested and which can change fast with the wavelength. The mean index rises by 0.5161 from 656 to 486 nm, for an Abbe number of 4.1, which doesn't count, since the crystal absorbs at or near those wavelengths.", "Sunlight (AM1.5G) offers 16.8 mA/cm² above the band gap of 1.91 eV, of which a film 500 nm thick on a mirror, with no reflection at its front, absorbs 13.8 by direct transitions. With only the radiative loss of a perfect absorber with that gap, a film's efficiency would be 20.4%.", "Spin–orbit coupling, which is left out, narrows the least direct gap by 0.15 eV, and may move the onsets by as much."]}, "run_times": {"this_property": ["HSE06 single point with band energies (8 atoms, 4×4×4 k-mesh, bands at 4 k-points): 23 s on 16 vCPUs (AMD EPYC).", "r²SCAN+rVV10 single point with independent-particle optics (8 atoms, 4×4×4 k-mesh, 98 bands, k·p interpolation between the k-points): 23 s on 4 vCPUs (AMD EPYC).", "r²SCAN+rVV10 single point with independent-particle optics (8 atoms, 4×4×4 k-mesh, 1 k-point for the optics, 16 empty bands): 18 s on 4 vCPUs (AMD EPYC).", "Together these used 8.9 vCPU-minutes."]}}